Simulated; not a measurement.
{"formula": "YRuAl", "space_group": "Pnma", "property": "Bader charges", "method": {"name": "r²SCAN, with Bader's analysis of the density", "program": "our DFT code", "known_error": "In our tests on over 100 crystals, our DFT code's and VASP's mean charges of an element differed by 0.01 e in the median, and by about 0.3 e at most, in perchlorates, where our DFT code's match a calculation with all the electrons."}, "notes": ["A Bader charge is not an oxidation state: in a salt it's usually smaller, and in an alloy it also counts how the atoms share the space.", "Our own script averages the atoms' charges, and gives any maximum of the density on a bond between two like atoms of a non-metal or metalloid to those atoms.", "Electrons between the atoms, as in an electride, count as an atom's unless the density has a maximum there."], "values": {"mean_charges_e": {"Y": 1.58, "Ru": -2.81, "Al": 1.23}, "mean_basin_volumes_Å3": {"Y": 15.2, "Ru": 30.9, "Al": 10.6}}, "structure": {"cell": {"a": 6.964, "b": 4.043, "c": 8.065}, "sites": [["Y", "4c", 0.0297, 0.25, 0.1777], ["Ru", "4c", 0.2724, 0.25, 0.8717], ["Al", "4c", 0.1377, 0.25, 0.5555]], "relaxed_in": "r²SCAN", "starting_structure": "a calculated one from the Open Quantum Materials Database"}, "ground_state": {"method": "r²SCAN", "program": "our DFT code", "energy_above_hull_meV_per_atom": 9, "magnetic_order": "none"}, "notes_on_the_results": {"notes": ["The remaining notes are on the crystal's structure and ground state.", "An estimate puts this formula's other structure higher. It rests on a stored DFT result in VASP's r²SCAN, shifted by a fit to the scale of our DFT code's r²SCAN. Only the shift depends on a structure that a learned potential relaxed."]}, "run_times": {"this_property": ["Our DFT code, r²SCAN single point with Bader charges (12 atoms, 360 k-points): 43 s on 4 vCPUs (AMD EPYC)."]}}